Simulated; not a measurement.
{"formula": "Ti3Al", "space_group": "Pmmn", "property": "dilute substitutional solute", "of": {"solute": "Rh"}, "method": {"name": "r²SCAN supercell, relaxed in a fixed cell and corrected for its strain", "program": "dft", "known_error": "In pure non-magnetic metals, plain r²SCAN missed 22 measured heats of solution by 0.13 eV on average and up to 0.5, 32 changes of volume by 0.6 Å³ and up to 3.8, with transition metals' the worst, and 18 bindings with a vacancy by 0.07 eV and up to 0.2, and all three heats at saturation were 0.3 to 0.7 eV too high; no compound was checked; no magnet was checked in this functional."}, "notes": ["One atom of Rh took the place of one of Ti or Al in an antiferromagnetic supercell of 64 atoms that repeats every 10.8 Å, and the atoms were relaxed in the fixed cell. Each of three unlike sites was calculated.", "An element's sites are numbered in the order in which the structure lists them."], "caution": "The crystal's structure or ground state is in some doubt; see the notes after the results.", "values": {"heat_of_solution_from_its_element_eV": null, "heat_of_solution_at_saturation_eV": null, "change_of_volume_Å3_per_solute_atom": null}, "structure": {"origin_choice": 2, "cell": {"a": 4.642, "b": 5.589, "c": 5.149}, "sites": [["Ti", "2a", 0.25, 0.25, 0.1387], ["Ti", "4e", 0.25, 0.0024, 0.6524], ["Al", "2b", 0.25, 0.75, 0.1644]], "relaxed_in": "r²SCAN", "starting_structure": "a calculated one from the Open Quantum Materials Database"}, "ground_state": {"method": "r²SCAN", "program": "dft", "energy_above_hull_meV_per_atom": 13, "magnetic_order": "antiferromagnetic"}, "notes_on_the_results": {"notes": ["With the Rh on Ti1, a check fails. It changes the moments of atoms over 5.1 Å away by up to 0.3 μB, so the supercell has left the crystal's magnetic state. So the numbers below are only as calculated, and none counts as a value.", "Its heat of solution on Ti2 is −1.11 eV, counted from fcc Rh (space group Fm-3m), so dissolving it gives off heat. That is for the growth of the host that favours the solute most, with a chemical potential, counted from the element at 0 K, of −0.11 eV for Ti, in equilibrium with solid Ti₂Al (structure by analogy). The heat would be −1.01 eV on Al and −0.86 eV on Ti1, in the growth that favours each. So those differences needn't be site preferences. The Rh prefers the site of Ti2 to that of Al by 0.44 eV where the host is grown poorest in Ti, and the site of Al to that of Ti2 by under 0.01 eV where it is poorest in Al. At saturation the heat on Ti2 is 0.78 eV, with chemical potentials, counted from the elements at 0 K, of −1.86 eV for Rh and −0.07 eV for Ti, in equilibrium with solid Ti₂Rh from the Materials Project and solid Ti₁₃Rh₈Al₉ (structure by analogy). That heat depends on how stable solid Ti₁₃Rh₈Al₉ really is, for which only a predicted structure was used. The higher the heat at saturation, the less dissolves.", "With the Rh on Ti2, relaxing moves the nearest atoms: 8 Ti by between 0.14 Å inwards and 0.01 Å outwards; 4 Al by 0.01 Å outwards on average. The Rh ends 0.13 Å off the site, and as nearest neighbours has 8 Ti at 2.70 to 3.12 Å and 4 Al at 2.87 to 2.95 Å. By the cell's stress and the host's bulk modulus, each atom of Rh would shrink the crystal by 6.5 Å³, or 39% of a mean atom's volume. The Rh itself has next to no moment. The cell has a net moment of 1.02 μB.", "On Al the Rh would change the volume by −2.9 Å³, and has 12 Ti at 2.67 to 3.01 Å.", "No site between the atoms was calculated. Each cell was relaxed again after the Rh had been pushed 0.3 Å off its place, so that no symmetry could hold it. That gained no more than 0.02 eV. A lower form may still have been missed. Zero-point motion and the entropy of vibrations are left out.", "The remaining notes are on the crystal's structure and ground state.", "The crystal lies 13 meV per atom above another structure of this formula, one from the Materials Project in space group P6_3/mmc.", "DFT often gives a metal weak moments that the real one lacks, so this one's may not be real."]}, "run_times": {"this_property": ["Choice of a supercell: 2 s on 16 vCPUs (Intel Xeon).", "r²SCAN single point, 12 runs (spin-polarised): from 41 s (8 atoms, 1,512 k-points) to 17 min (64 atoms, 189 k-points) on 16 vCPUs, summing to 53 min.", "r²SCAN relaxation in a fixed cell, 9 runs (64 atoms, 16 k-points, spin-polarised): from 90 s (4 steps) to 7.2 min (6 steps) on 16 vCPUs, summing to 30 min.", "Together these used 22 vCPU-hours.", "Its runs, timed or not, include those on the perfect crystal, but not any shared ones behind its elements' energies and its competing phases."]}}